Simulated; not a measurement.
{"formula": "Cs2Ge3Br8", "space_group": "C2/m", "property": "orbital make-up of the electronic states", "method": {"name": "r²SCAN+rVV10, with Löwdin's projections of the states", "program": "our DFT code", "known_error": "In our tests on 61 crystals, our DFT code and VASP agreed within 0.05 eV on a centre and 1 point on a share nine times in ten, but another choice of orbitals often changes a share by 10 to 60% of itself, and typically moves a centre by 0.1 eV, or by 0.3 for an early metal's d and 0.7 for a metal's p."}, "notes": ["Our DFT code projects the states on free atoms' orbitals, made orthogonal by Löwdin's method, and our own script averages over energy, so counts and shares are approximate.", "A shell's centre is the mean energy of the middle 80% of its filled states, over all its element's atoms, and its marks are the means around their 10% and 90% points. Its count includes its share of the bonds, so a formally empty shell has one too.", "Energies are from the valence-band top, and states are counted down to −17 eV. A shell may have gaps between its marks, so its centre is a mean and needn't be a level. Weight in a distant band can pull a mark far out, and the centre too.", "The shares of the highest filled and the lowest empty state are means over any states that are degenerate with them. Those within 0.3 eV can differ, since a flatter band nearby can outweigh that state.", "The rest of the states lies in shells that aren't named, such as most elements' outer s, or in no orbital, as between the atoms. Most metals' empty p shells aren't projected on, so their neighbours' counts and shares take in part of that weight.", "The empty d shell of Cs isn't projected on, so the other atoms' shares take in part of that weight.", "These states are calculated without spin–orbit coupling, which would split Br 4p and Cs 5p.", "The remaining notes are on the crystal's structure and ground state.", "The gap of a halide in r²SCAN+rVV10 is typically 25 to 35% too narrow, by our tests."], "values": {"filled_shells": {"Cs 5p": {"electrons_per_atom": 6.0, "centre_eV": -7.49, "lower_mark_eV": -7.6, "upper_mark_eV": -7.2}, "Ge 4s": {"electrons_per_atom": 2.0, "centre_eV": -5.94, "lower_mark_eV": -8.7, "upper_mark_eV": -0.2}, "Ge 4p": {"electrons_per_atom": 1.6, "centre_eV": null, "lower_mark_eV": null, "upper_mark_eV": -2.2}, "Br 4p": {"electrons_per_atom": 5.4, "centre_eV": -1.98, "lower_mark_eV": -3.9, "upper_mark_eV": -0.7}}, "shares_within_0.3_eV_of_the_valence_band_top_percent": {"Br 4p": 74, "Ge 4s": 24, "Ge 4p": 1, "the rest": 2}, "shares_within_0.3_eV_of_the_conduction_band_bottom_percent": {"Ge 4p": 71, "Br 4p": 12, "the rest": 18}, "shares_of_the_highest_filled_state_percent": {"Br 4p": 74, "Ge 4s": 24, "the rest": 2}, "shares_of_the_lowest_empty_state_percent": {"Ge 4p": 68, "Br 4p": 9, "the rest": 23}}, "structure": {"cell": {"a": 17.075, "b": 8.019, "c": 7.289, "beta": 105.99}, "sites": [["Cs", "4i", 0.257, 0, 0.8169], ["Ge", "2a", 0, 0, 0], ["Ge", "4h", 0, 0.2554, 0.5], ["Br", "4i", 0.106, 0, 0.3738], ["Br", "4i", 0.4018, 0, 0.5562], ["Br", "8j", 0.0917, 0.2462, 0.8819]], "relaxed_in": "r²SCAN+rVV10", "starting_structure": "a calculated one from the Alexandria database"}, "ground_state": {"method": "r²SCAN+rVV10", "program": "our DFT code", "energy_above_hull_meV_per_atom": 81, "magnetic_order": "none"}, "notes_on_the_results": {"notes": ["Part of Ge 4p lies far down, among the s bands, which pull its lower mark down to −13.7 eV, and can pull its centre too, which comes out at −4.09 eV, so neither is given as a value.", "The highest energy at which Cs 5p holds most of the states is −7.33 eV, with no empty range between that and the next filled states."]}, "run_times": {"this_property": ["Our DFT code, r²SCAN+rVV10 single point with density of states (13 atoms, 4×4×4 k-mesh, 8×8×8 k-mesh for the density of states): 51 s on 16 vCPUs (Intel Xeon)."]}}